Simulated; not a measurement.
{"formula": "MgZnSn", "space_group": "P6_3mc", "property": "Bader charges", "method": {"name": "r²SCAN, with Bader's analysis of the density", "program": "our DFT code", "known_error": "In our tests on over 100 crystals, our DFT code's and VASP's mean charges of an element differed by 0.01 e in the median, and by about 0.3 e at most, in perchlorates, where our DFT code's match a calculation with all the electrons."}, "notes": ["A Bader charge is not an oxidation state: in a salt it's usually smaller, and in an alloy it also counts how the atoms share the space.", "Our own script averages the atoms' charges, and gives any maximum of the density on a bond between two like atoms of a non-metal or metalloid to those atoms.", "Electrons between the atoms, as in an electride, count as an atom's unless the density has a maximum there.", "The values leave out spin–orbit coupling.", "The remaining notes are on the crystal's structure and ground state.", "r²SCAN puts grey tin, the reference for Sn, about 0.1 eV per atom too far below white tin, the metal (against the real difference in Mehl et al., arXiv:2010.07168). So a metal's formation energy can be about 0.1 eV too high for each Sn atom, as our fit to measured intermetallics also finds, with a wide scatter. That changes its energy above the hull only where elemental Sn is a competing phase."], "caution": "The crystal's structure or ground state is in some doubt; see the notes after the results.", "values": {"mean_charges_e": {"Mg": 1.55, "Zn": -0.51, "Sn": -1.04}, "mean_basin_volumes_Å3": {"Mg": 7.4, "Zn": 21.4, "Sn": 34.6}}, "structure": {"cell": {"a": 4.465, "c": 7.341}, "sites": [["Mg", "2a", 0, 0, 0], ["Zn", "2b", "1/3", "2/3", 0.1531], ["Sn", "2b", "1/3", "2/3", 0.7715]], "relaxed_in": "r²SCAN", "starting_structure": "a guess, made by putting other elements into another crystal's structure, and relaxing or resizing it with learned potentials"}, "ground_state": {"method": "r²SCAN", "program": "our DFT code", "energy_above_hull_meV_per_atom": 64, "magnetic_order": "none"}, "notes_on_the_results": {"notes": ["The remaining notes are on the crystal's structure and ground state.", "Another structure of this formula, one from Alexandria in space group F-43m, lies 41 meV per atom below the crystal."]}, "run_times": {"this_property": ["Our DFT code, r²SCAN single point with Bader charges (6 atoms, 847 k-points): 38 s on 4 vCPUs (Intel Xeon)."]}}